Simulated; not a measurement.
{"formula": "DyCuSn", "space_group": "P6_3mc", "property": "Seebeck coefficient against doping and temperature", "of": {"carriers": "electrons"}, "method": {"name": "Boltzmann equation at a constant relaxation time, on r²SCAN's bands with spin–orbit coupling", "program": "VASP 6.6.1 and BoltzTraP2 26.3.1", "known_error": "In our tests on six undoped semimetals at 300 K, it had the wrong sign in four, and missed the measured coefficients by 9 to 177 μV/K. In later tests with our DFT code on ScAs and WSi₂, whose bands overlap by over 1 eV, it had the right signs, and missed their small coefficients by up to 7 μV/K. Our only test on a doped crystal whose bands overlap by over 0.1 eV in r²SCAN was Cu₃SbSe₄, which is really a semiconductor, and there it missed measured coefficients by up to 340 μV/K."}, "notes": ["The bands are VASP's, with its own PAW files, since our DFT code can't give spin–orbit coupling with the PAW files that we made to hold 4f in the core. So their gap without the coupling can differ from the ground state's.", "Each mass is that of one parabolic band with as many electrons and the same conductivity or Seebeck coefficient. Those are of the electrons alone, and count the undoped crystal's own among them.", "The values without an axis are for grains of all orientations side by side.", "While one sign of carrier conducts, the coefficient depends on how the relaxation time changes with energy, and not on its length. The second set of values has scattering in proportion to the density of states, which in doped crystals missed measurements by more, nearly always falling short, and sometimes had the wrong sign. Among undoped semimetals it had the measured sign in CoSi, NbP, NbAs, TaAs and ScAs, but on r²SCAN's bands not in Fe₂VAl.", "Doping only moves the Fermi level in the static crystal's bands, which is crude at 10²¹ per cm³. Phonon drag and polarons are left out, and whether the crystal can be so doped or so heated isn't calculated.", "The remaining notes are on the crystal's structure and ground state.", "Dy is calculated as trivalent, with its 4f electrons held in the core, so their moment and levels are left out. Its PAW file is pslibrary's, regenerated with an added f projector that was set by agreement with VASP.", "The ground state's values with spin–orbit coupling are our DFT code's without it, plus the changes that VASP finds in r²SCAN, since our DFT code can't add it with our PAW files that hold 4f electrons in the core."], "caution": "Some of these results are doubtful; see the notes after them.", "structure": {"cell": {"a": 4.503, "c": 7.277}, "sites": [["Dy", "2a", 0, 0, 0], ["Cu", "2b", "1/3", "2/3", 0.1739], ["Sn", "2b", "1/3", "2/3", 0.7693]], "relaxed_in": "r²SCAN", "starting_structure": "a calculated one from the Materials Project"}, "values": {"net_doping_per_cm3": [1e+18, 1e+19, 1e+20, 1e+21], "seebeck_coefficient_microvolt_per_K": {"300 K": [-13, -13, -14, -13], "600 K": [-24, -24, -25, -27], "900 K": [-31, -31, -32, -37]}, "seebeck_coefficient_with_scattering_by_density_of_states_microvolt_per_K": {"300 K": [10, 10, 9, 11], "600 K": [24, 24, 23, 21], "900 K": [27, 27, 28, 28]}, "seebeck_coefficient_by_axis_microvolt_per_K": {"a": {"300 K": [-13, -13, -13, -12], "600 K": [-24, -24, -24, -23], "900 K": [-30, -30, -31, -32]}, "c": {"300 K": [-16, -16, -17, -22], "600 K": [-28, -28, -31, -45], "900 K": [-34, -34, -39, -62]}}, "conductivity_over_relaxation_time_1e18_per_ohm_m_s": {"300 K": [81, 82, 84, 110], "600 K": [81, 82, 84, 110], "900 K": [82, 82, 84, 100]}, "conductivity_over_relaxation_time_by_axis_1e18_per_ohm_m_s": {"a": {"300 K": [100, 100, 110, 130], "600 K": [100, 100, 110, 130], "900 K": [100, 100, 110, 130]}, "c": {"300 K": [36, 36, 37, 52], "600 K": [37, 37, 38, 53], "900 K": [39, 39, 40, 54]}}, "undoped_seebeck_coefficient_microvolt_per_K": {"300 K": -13, "600 K": -24, "900 K": -31}, "undoped_seebeck_coefficient_with_scattering_by_density_of_states_microvolt_per_K": {"300 K": 10, "600 K": 24, "900 K": 27}, "undoped_seebeck_coefficient_by_axis_microvolt_per_K": {"a": {"300 K": -13, "600 K": -24, "900 K": -30}, "c": {"300 K": -16, "600 K": -28, "900 K": -34}}, "undoped_conductivity_over_relaxation_time_1e18_per_ohm_m_s": {"300 K": 81, "600 K": 81, "900 K": 82}, "undoped_conductivity_over_relaxation_time_by_axis_1e18_per_ohm_m_s": {"a": {"300 K": 100, "600 K": 100, "900 K": 100}, "c": {"300 K": 36, "600 K": 37, "900 K": 39}}, "undoped_carriers_of_each_sign_per_cm3": {"300 K": 4.3e+20, "600 K": 4.6e+20, "900 K": 5.1e+20}, "fermi_level_above_the_conduction_band_bottom_eV": {"300 K": [0.17, 0.17, 0.19, 0.32], "600 K": [0.16, 0.16, 0.18, 0.31], "900 K": [0.15, 0.15, 0.16, 0.29]}, "conductivity_mass_in_electron_masses": {"300 K": [0.38, 0.39, 0.4, 0.51], "600 K": [0.42, 0.42, 0.43, 0.53], "900 K": [0.46, 0.47, 0.47, 0.57]}, "seebeck_mass_in_electron_masses": {"300 K": [1.1, 1.1, 1.1, 1.1], "600 K": [1.1, 1.1, 1.1, 1.2], "900 K": [1.1, 1.1, 1.2, 1.2]}, "highest_power_factor_over_relaxation_time_1e10_W_per_m_K2_s": {"300 K": 1.9, "600 K": 7.5, "900 K": 14}, "doping_at_that_power_factor_per_cm3": {"300 K": 1e+21, "600 K": 1e+21, "900 K": 1e+21}, "seebeck_coefficient_at_that_power_factor_microvolt_per_K": {"300 K": -13, "600 K": -27, "900 K": -37}, "overlap_of_these_bands_eV": 0.87}, "ground_state": {"method": "r²SCAN", "program": "our DFT code", "energy_above_hull_meV_per_atom": 0, "magnetic_order_without_4f_moments": "none"}, "notes_on_the_results": {"notes": ["The undoped crystal's own electrons and holes change the coefficient by 10 μV/K or more up to 10²¹ per cm³ at 300 K, up to 10²¹ at 600 K and up to 10²¹ at 900 K, and the second set's often at heavier doping and lower temperature too. Those values hang on the overlap, and on giving electrons and holes the same relaxation time. r²SCAN can close a real gap. In our DFT code and without spin–orbit coupling, HSE06 gives these bands no gap.", "The bands have an overlap of 0.87 eV, against an overlap of 0.86 eV without spin–orbit coupling. A narrow gap or an overlap can change much with the method, and these results with it. The 4f electrons of Dy are held in the core. That leaves out their moments, which would scatter the carriers, and their levels, which may lie in the gap and trap them.", "Within 0.3 eV of their bottom, the conduction bands have minima at M (3 valleys). Valleys with a barrier of under 15 meV between them count as one.", "BoltzTraP2 interpolated the bands from 660 k-points that symmetry leaves distinct, and misses further points in and around the overlap by about 2 meV.", "If the real crystal has a gap, even HSE06 may leave it too narrow or closed, since the structure was relaxed without one, which can move the bonds that set it.", "The undoped values hang on the overlap, and the coefficient above all on the assumption that electrons and holes have the same relaxation time. At 300, 600 and 900 K the two sets disagree even in its sign, so the bands alone don't settle it.", "The highest power factor is sought among the dopings of 10¹⁷ to 10²¹ per cm³ that give the coefficient the carriers' own sign, and leave the Fermi level within 0.5 eV of the overlap. At 300, 600 and 900 K it is still rising at one of those limits. At 300, 600 and 900 K its coefficient is under 100 μV/K in size, so the carriers' own conduction of heat would leave a poor thermoelectric."]}, "run_times": {"this_property": ["VASP, r²SCAN single point, 2 runs (6 atoms): 30 s (48 k-points, light settings) and 2.9 min (486 k-points) on 4 vCPUs (AMD EPYC).", "VASP, r²SCAN single point with band energies (6 atoms, 486 k-points, bands at 95 k-points): 2.0 min on 16 vCPUs (AMD EPYC).", "VASP, r²SCAN+SOC single point with band energies, 4 runs (6 atoms, 486 k-points): from 15 min (bands at 30 k-points) to 35 min (bands at 183 k-points) on 16 vCPUs (AMD EPYC), summing to 1.9 h.", "BoltzTraP2, band interpolation and Boltzmann transport (6 atoms, 22 bands, 660 irreducible k-points): 35 s on 4 vCPUs (Intel Xeon).", "BoltzTraP2, band interpolation and search for valleys (6 atoms, 22 bands, 660 irreducible k-points): 25 s on 4 vCPUs (Intel Xeon).", "Together these used 31 vCPU-hours."]}}